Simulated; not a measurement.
{"formula": "LaMnAs2", "space_group": "I4/mmm", "property": "electric field gradients and quadrupole couplings", "method": {"name": "r²SCAN", "program": "dft", "known_error": "In our tests on 74 crystals, none a known magnet or with a U, 83 quadrupole couplings lay typically 10% from the measured ones, but small ones can be far off, and in four salts with nearly degenerate d orbitals Fe's Mössbauer splittings were mostly 1.6 to 3 times too large."}, "notes": ["The gradients are for atoms at rest. Vzz is the tensor's principal value of largest size. A coupling is the size of eQVzz/h, for the isotope's tabulated quadrupole moment Q (Stone, IAEA, INDC(NDS)-0833, 2021). A site's number counts its element's sites in the structure's order.", "The gradients are those of the magnetic state, whose order, uneven filling of the orbitals or slight distortion can give a site a gradient or an asymmetry that the structure's symmetry forbids. Where it makes a site's atoms differ, the largest is given. An NQR line leaves out the hyperfine field of that order, which would split it.", "The remaining notes are on the crystal's structure and ground state.", "A non-collinear magnetic order, of which none was calculated, may be lower.", "r²SCAN can give a metal moments that are too large, or that the real one lacks, and can choose the wrong order."], "caution": "Some of these results are doubtful; see the notes after them.", "values": {"sites": {"La": {"Vzz_1e21_V_per_m2": -2.22, "asymmetry": 0.0, "isotope": "139La", "quadrupole_coupling_size_MHz": 11.1, "highest_NQR_line_MHz": 2.37}, "Mn": {"Vzz_1e21_V_per_m2": 0.73, "asymmetry": 0.0, "isotope": "55Mn", "quadrupole_coupling_size_MHz": 5.84, "highest_NQR_line_MHz": 1.75}, "As1": {"Vzz_1e21_V_per_m2": -25.5, "asymmetry": 0.59, "Vzz_axis": "along c", "isotope": "75As", "quadrupole_coupling_size_MHz": 192, "highest_NQR_line_MHz": 101}, "As2": {"Vzz_1e21_V_per_m2": -1.14, "asymmetry": 0.0, "Vzz_axis": "along c", "isotope": "75As", "quadrupole_coupling_size_MHz": 8.55, "highest_NQR_line_MHz": 4.27}}}, "structure": {"cell": {"a": 4.123, "c": 20.979}, "sites": [["La", "4e", 0, 0, 0.1059], ["Mn", "4d", 0, 0.5, 0.25], ["As", "4c", 0, 0.5, 0], ["As", "4e", 0, 0, 0.3229]], "relaxed_in": "r²SCAN", "starting_structure": "a calculated one from the Alexandria database"}, "ground_state": {"method": "r²SCAN", "program": "dft", "energy_above_hull_meV_per_atom": 86, "magnetic_order": "antiferromagnetic"}, "notes_on_the_results": {"notes": ["By Löwdin's projections, As1's p orbital along the axis of Vzz holds 1.37 electrons, and the two across it 1.04 each on average; As2's p orbital along the axis of Vzz holds 1.42 electrons, and the two across it 1.39 each on average. These counts move charge from anions to cations, so they compare only between sites with like neighbours, and to about 0.03 electron. In our tests such counts followed large changes of a gradient, but not always those of about 10%.", "At La and Mn, a coarser mesh of k-points may change the gradient by up to a quarter, or by 0.04 × 10²¹ V/m² where it is small.", "The remaining notes are on the crystal's structure and ground state.", "Against the structure on which the magnetic orders were first compared, the lowest one's relaxation strains the crystal by up to 2.1% and shifts atoms by up to 0.11 Å."]}, "run_times": {"this_property": ["r²SCAN single point with electric field gradients, 2 runs (16 atoms, spin-polarised): 37 s (288 k-points) and 50 s (512 k-points) on 16 vCPUs (Intel Xeon).", "r²SCAN single point (16 atoms, 288 k-points, spin-polarised): 46 s on 16 vCPUs (Intel Xeon).", "Together these used 35 vCPU-minutes."]}}